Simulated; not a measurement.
{"formula": "Y12Fe2In3", "space_group": "I4/mmm", "property": "electric field gradients and quadrupole couplings", "method": {"name": "r²SCAN", "program": "dft", "known_error": "In our tests on 74 crystals, none a known magnet or with a U, 83 quadrupole couplings lay typically 10% from the measured ones, but small ones can be far off, and in four salts with nearly degenerate d orbitals Fe's Mössbauer splittings were mostly 1.6 to 3 times too large."}, "notes": ["The gradients are for atoms at rest. Vzz is the tensor's principal value of largest size. A coupling is the size of eQVzz/h, for the isotope's tabulated quadrupole moment Q (Stone, IAEA, INDC(NDS)-0833, 2021). A site's number counts its element's sites in the structure's order.", "Spin–orbit coupling is left out, which can move the gradients at and beside In. In our tests it moved some heavy elements' by next to nothing, and Bi's in Bi₂Se₃ by over half.", "The remaining notes are on the crystal's structure and ground state.", "r²SCAN puts the magnetic metals Cr, Fe and Co too low in energy beside many of their compounds, so one that has been made can seem unstable, most of all where that element is among its competing phases.", "r²SCAN can give a metal moments that are too large, or that the real one lacks, and can choose the wrong order."], "caution": "Some of these results are doubtful; see the notes after them.", "structure": {"cell": {"a": 9.794, "c": 10.012}, "sites": [["Y", "8h", 0.3076, 0.3076, 0], ["Y", "16n", 0, 0.2483, 0.2026], ["Fe", "4e", 0, 0, 0.383], ["In", "2a", 0, 0, 0], ["In", "4c", 0, 0.5, 0]], "relaxed_in": "r²SCAN", "starting_structure": "a guess, made by putting other elements into another crystal's structure, and relaxing or resizing it with learned potentials"}, "values": {"sites": {"Y1": {"Vzz_1e21_V_per_m2": -4.06, "asymmetry": 0.73}, "Y2": {"Vzz_1e21_V_per_m2": -6.86, "asymmetry": 0.17}, "Fe": {"Vzz_1e21_V_per_m2": -3.28, "asymmetry": 0.41}, "In1": {"Vzz_1e21_V_per_m2": -5.03, "asymmetry": 0.01, "Vzz_axis": "along c", "isotope": "115In", "quadrupole_coupling_size_MHz": 93.8, "highest_NQR_line_MHz": 15.6}, "In2": {"Vzz_1e21_V_per_m2": -8.77, "asymmetry": 0.17, "Vzz_axis": "at right angles to c", "isotope": "115In", "quadrupole_coupling_size_MHz": 164, "highest_NQR_line_MHz": 27.2}}}, "ground_state": {"method": "r²SCAN", "program": "dft", "energy_above_hull_meV_per_atom": 24, "magnetic_order": "antiferromagnetic"}, "notes_on_the_results": {"notes": ["By Löwdin's projections, In1's p orbital along the axis of Vzz holds 0.93 electrons, and the two across it 0.89 each on average; In2's p orbital along the axis of Vzz holds 1.00 electrons, and the two across it 0.94 each on average. These counts move charge from anions to cations, so they compare only between sites with like neighbours, and to about 0.03 electron. In our tests an imbalance of under 0.2 electron followed the gradient poorly.", "At Y1, Y2 and Fe, a coarser mesh of k-points may change the gradient by up to a quarter, or by 0.04 × 10²¹ V/m² where it is small.", "The gradients are those of the magnetic state, whose order, uneven filling of the orbitals or slight distortion can give a site a gradient or an asymmetry that the structure's symmetry forbids. Where it makes a site's atoms differ, the largest is given. Vzz runs from −4.06 to −3.34 at Y1. An NQR line leaves out the hyperfine field of that order, which would split it.", "The remaining notes are on the crystal's structure and ground state.", "In its magnetic order, a distortion strains the crystal by up to 0.2%, which is averaged out in the structure that is given."]}, "run_times": {"this_property": ["r²SCAN single point with electric field gradients, 2 runs (34 atoms, spin-polarised): 71 s (63 k-points) and 98 s (108 k-points) on 16 vCPUs (AMD EPYC).", "r²SCAN single point (34 atoms, 96 k-points, spin-polarised): 2.6 min on 16 vCPUs (Intel Xeon).", "Together these used 87 vCPU-minutes."]}}